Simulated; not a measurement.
{"formula": "Ag3SbS3", "space_group": "R3c", "property": "Seebeck coefficient against doping and temperature", "of": {"carriers": "holes"}, "method": {"name": "Boltzmann equation at a constant relaxation time, on r²SCAN's bands with spin–orbit coupling and without rVV10", "program": "The DFT code and BoltzTraP2 26.3.1", "known_error": "In our tests on 18 doped crystals with gaps under 1 eV in r²SCAN, it missed 76 measured coefficients by 24 μV/K in the median, and nine in ten by under 100."}, "notes": ["BoltzTraP2 interpolated the bands from 147 k-points that symmetry leaves distinct, and misses further points near the edges by about 2 meV.", "Each mass is that of one parabolic band with as many holes and the same conductivity or Seebeck coefficient. Those are of the holes alone, and count the undoped crystal's own among them.", "The values without an axis are for grains of all orientations side by side.", "While one sign of carrier conducts, the coefficient depends on how the relaxation time changes with energy, and not on its length. The second set of values has scattering in proportion to the density of states, which in doped crystals missed measurements by more, nearly always falling short, and sometimes had the wrong sign.", "The highest power factor is sought among the dopings of 10¹⁷ to 10²¹ per cm³ that give the coefficient the carriers' own sign, and leave the Fermi level within 0.5 eV of the gap.", "Doping only moves the Fermi level in the static crystal's bands, which is crude at 10²¹ per cm³. Phonon drag and polarons are left out, and whether the crystal can be so doped or so heated isn't calculated.", "The remaining notes are on the crystal's structure and ground state.", "A real form can lie above another if it is made at high pressure or temperature. DFT can also misrank two forms, as r²SCAN puts rutile above anatase, and hcp Co above bcc.", "r²SCAN+rVV10 puts Cu's and Ag's filled d levels too high, so such a compound's gap is typically 0.6 to 1.1 eV too narrow, and can close."], "caution": "Some of these results are doubtful; see the notes after them.", "structure": {"cell": {"a": 10.848, "c": 9.029}, "sites": [["Ag", "18b", 0.0858, 0.3784, 0], ["Sb", "6a", 0, 0, 0.5259], ["S", "18b", 0.1004, 0.2253, 0.6674]], "relaxed_in": "r²SCAN+rVV10", "starting_structure": "a calculated one from the Materials Project"}, "values": {"net_doping_per_cm3": [1e+18, 1e+19, 1e+20, 1e+21], "seebeck_coefficient_microvolt_per_K": {"300 K": [402, 212, 69, null], "600 K": [494, 299, 126, null], "900 K": [487, 352, 170, null]}, "seebeck_coefficient_with_scattering_by_density_of_states_microvolt_per_K": {"300 K": [351, 166, 40, null], "600 K": [441, 247, 82, null], "900 K": [475, 296, 118, null]}, "seebeck_coefficient_by_axis_microvolt_per_K": {"a": {"300 K": [403, 212, 69, null], "600 K": [494, 299, 126, null], "900 K": [505, 353, 170, null]}, "c": {"300 K": [402, 212, 69, null], "600 K": [494, 298, 125, null], "900 K": [411, 350, 169, null]}}, "conductivity_over_relaxation_time_1e18_per_ohm_m_s": {"300 K": [0.059, 0.58, 5.3, null], "600 K": [0.055, 0.55, 5.1, null], "900 K": [0.057, 0.52, 4.9, null]}, "conductivity_over_relaxation_time_by_axis_1e18_per_ohm_m_s": {"a": {"300 K": [0.072, 0.71, 6.5, null], "600 K": [0.068, 0.67, 6.3, null], "900 K": [0.069, 0.63, 6.0, null]}, "c": {"300 K": [0.033, 0.32, 3.0, null], "600 K": [0.031, 0.3, 2.8, null], "900 K": [0.033, 0.29, 2.7, null]}}, "undoped_seebeck_coefficient_microvolt_per_K": {"600 K": -15, "900 K": 15}, "undoped_seebeck_coefficient_with_scattering_by_density_of_states_microvolt_per_K": {"600 K": 515, "900 K": 402}, "undoped_seebeck_coefficient_by_axis_microvolt_per_K": {"a": {"600 K": 138, "900 K": 152}, "c": {"600 K": -396, "900 K": -310}}, "undoped_conductivity_over_relaxation_time_1e18_per_ohm_m_s": {"600 K": 0.00058, "900 K": 0.022}, "undoped_conductivity_over_relaxation_time_by_axis_1e18_per_ohm_m_s": {"a": {"600 K": 0.00062, "900 K": 0.024}, "c": {"600 K": 0.0005, "900 K": 0.02}}, "undoped_carriers_of_each_sign_per_cm3": {"600 K": 5500000000000000.0, "900 K": 2.4e+17}, "fermi_level_below_the_valence_band_top_eV": {"300 K": [-0.06, 0.01, 0.15, null], "600 K": [-0.17, -0.04, 0.13, null], "900 K": [-0.3, -0.12, 0.1, null]}, "conductivity_mass_in_electron_masses": {"300 K": [0.48, 0.49, 0.53, null], "600 K": [0.51, 0.51, 0.55, null], "900 K": [0.54, 0.55, 0.57, null]}, "seebeck_mass_in_electron_masses": {"300 K": [0.49, 0.49, 0.51, null], "600 K": [0.5, 0.5, 0.52, null], "900 K": [0.52, 0.52, 0.53, null]}, "highest_power_factor_over_relaxation_time_1e10_W_per_m_K2_s": {"300 K": 3.0, "600 K": 8.2, "900 K": 15}, "doping_at_that_power_factor_per_cm3": {"300 K": 3e+19, "600 K": 9e+19, "900 K": 2e+20}, "seebeck_coefficient_at_that_power_factor_microvolt_per_K": {"300 K": 137, "600 K": 136, "900 K": 139}, "gap_of_these_bands_eV": 0.94}, "ground_state": {"method": "r²SCAN+rVV10", "program": "dft", "energy_above_hull_meV_per_atom": 15, "magnetic_order": "none"}, "notes_on_the_results": {"notes": ["The undoped crystal's own electrons and holes change the coefficient by 10 μV/K or more up to 10¹⁸ per cm³ at 900 K, and the second set's often at heavier doping and lower temperature too. Those values hang on the gap, and on giving electrons and holes the same relaxation time. r²SCAN usually makes a gap too narrow. HSE06 gives these bands a gap of 1.44 eV.", "The bands have a gap of 0.94 eV, against a gap of 0.95 eV without spin–orbit coupling.", "Within 0.3 eV of their top, the valence bands have maxima at Γ (one valley).", "The undoped values hang on the gap, and the coefficient above all on the assumption that electrons and holes have the same relaxation time. At 600 K the two sets disagree even in its sign, so the bands alone don't settle it. At 600 K they hold only for a perfect crystal, since a real one's defects can outnumber so few carriers. At 300 K the gap is too wide for the sums to give them.", "A null Seebeck coefficient at one doping is where the Fermi level would lie over 0.5 eV beyond the gap, which wasn't calculated.", "The remaining notes are on the crystal's structure and ground state.", "The crystal's relaxation moved far from the starting structure.", "The crystal lies 15 meV per atom above another structure of this formula, a measured one (COD 9009268) in space group P2_1/c."]}, "run_times": {"this_property": ["r²SCAN single point, 2 runs (14 atoms): 17 s (54 k-points) and 22 s (144 k-points) on 4 vCPUs (AMD EPYC).", "r²SCAN single point with band energies (14 atoms, 100 k-points, bands at 64 k-points): 15 s on 16 vCPUs (AMD EPYC).", "r²SCAN single point with band energies (14 atoms, 100 k-points, bands at 19 k-points): 30 s on 4 vCPUs (AMD EPYC).", "r²SCAN+SOC single point with band energies, 3 runs (14 atoms, 80 k-points): from 33 s (bands at 24 k-points) to 82 s (bands at 102 k-points) on 16 vCPUs (AMD EPYC), summing to 2.8 min.", "BoltzTraP2, band interpolation and Boltzmann transport (14 atoms, 18 bands, 147 irreducible k-points): 4 s on 4 vCPUs (AMD EPYC).", "BoltzTraP2, band interpolation and search for valleys (14 atoms, 18 bands, 147 irreducible k-points): 2 s on 4 vCPUs (AMD EPYC).", "Together these used 53 vCPU-minutes."]}}